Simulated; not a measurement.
{"formula": "ZrCuGeSb", "space_group": "P4/nmm", "property": "optical response and colour of a metal", "method": {"name": "r²SCAN", "program": "dft", "known_error": "In our tests on 21 metals, its reflectance near 633 nm missed the measured one by 4 percentage points in the median, but by 19 to 28 in copper, TiN and AuAl₂, and in an earlier test by 38 in VN."}, "notes": ["The spectrum is that of independent particles, without local fields or spin–orbit coupling. The free electrons' damping isn't calculated, but taken as 0.1 eV. The transitions between bands are smeared by 0.1 eV, and their lifetimes, which would smooth peaks and dips, are left out.", "A reflectance is a flat surface's at normal incidence, and the colour is that of its mirror reflection in daylight. They and ε are means over polarisations. The film is free-standing and has that mean ε, and the sunlight is AM1.5G. The sphere is far smaller than the wavelength, and a value for a range is a mean over photon energy. The dip is the lowest clear local minimum from 390 to 750 nm, and its place is only rough.", "r²SCAN puts the filled d bands of Cu too high, so any transitions from them begin too low, in a true metal by some tenths of an eV.", "The lowest plasmon is taken as the first energy at which ε₁ rises through zero with an ε₂ under 2, or under 5 if that zero is sharp. The strongest peak of energy loss can lie far higher. Over 8 eV ε₁ often grazes zero, so the plasmon can be many eV wide, and another zero could have counted. Its energy hasn't been tested against measurement."], "structure": {"origin_choice": 2, "cell": {"a": 3.869, "c": 10.045}, "sites": [["Zr", "2c", 0.25, 0.25, 0.2863], ["Cu", "2a", 0.75, 0.25, 0], ["Ge", "2b", 0.75, 0.25, 0.5], ["Sb", "2c", 0.25, 0.25, 0.8208]], "relaxed_in": "r²SCAN", "starting_structure": "a calculated one from the Alexandria database"}, "values": {"unscreened_plasma_energy_of_free_electrons_eV": 2.92, "least_unscreened_plasma_energy_over_polarisations_eV": 1.53, "polarisation_of_plasmon_and_onset": "across c", "lowest_plasmon_eV": 16.85, "interband_onset_eV": null, "reflectance_percent": {"450 nm": 44, "550 nm": 50, "633 nm": 48, "650 nm": 48}, "permittivity_at_633_nm": {"ε1": 8.5, "ε2": 19}, "dip_in_reflectance": {"wavelength_nm": 440, "reflectance_percent": 44}, "interband_ε2": {"0.5 eV": 52, "0.75 eV": 36, "1 eV": 29, "1.25 eV": 24, "1.5 eV": 23, "2 eV": 19, "3 eV": 18, "5 eV": 11}, "colour_CIELAB": {"L*": 76, "a*": -2, "b*": 4, "C*": 5}, "sunlight_absorbed_by_an_opaque_piece_percent": 47, "daylight_through_a_10_nm_film_percent": 23, "width_of_hyperbolic_range_eV": 0.0, "absorption_of_a_small_sphere_in_water_um2_per_um3": {"400 to 700 nm": 11, "700 to 1350 nm": 5.1}, "mean_interband_ε2_from_800_to_2500_nm": 31}, "ground_state": {"method": "r²SCAN", "program": "dft", "energy_above_hull_meV_per_atom": 41, "magnetic_order": "none"}, "notes_on_the_results": {"notes": ["The free electrons' plasma energy is 2.92 eV (3.4 across c and 1.5 along c). The plasmon is given for light polarised across c, where the crystal conducts best. That polarisation's ε₁ first rises through zero at 1.23 eV, but with an ε₂ of 23 that is too damped to count as a plasmon. The lowest zero that is sharp, or has little loss, is the plasmon at 16.85 eV.", "For light polarised across c, the ε₂ of the transitions between bands is already over 1 at 0.3 eV, the lowest energy that is looked at, so no onset is given. A clear window, in which it stays under 1 just above the plasmon, is looked for only where the plasmon lies under 5 eV.", "At 633 nm, depending on the polarisation, it reflects 47% across c and 51% along c, a contrast of 4 points.", "The absorption of a small sphere of it in water has no strong, clear peak between 0.5 and 5 eV, but rises to 46 μm² per μm³ by 5 eV. The sphere's plasmon needs ε₁ near −3.5 and a small ε₂.", "From 0.3 eV, the lowest energy that is looked at, to 1.22 eV, ε₁ is negative for one polarisation and positive for another, and that is the widest of several such stretches. But to count as hyperbolic it has to be larger in size than ε₂ in both, and no such range is 0.05 eV wide. Within that stretch it comes nearest at 0.30 eV, where ε is −40 + 110i across c and 21 + 26i along c."]}, "run_times": {"this_property": ["r²SCAN single point with independent-particle optics (8 atoms, 384 k-points, 192-point k-mesh for the optics, 117 bands, k·p interpolation between the k-points): 63 s on 4 vCPUs (AMD EPYC)."]}}